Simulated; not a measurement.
{"formula": "CsTl2TaO4", "space_group": "Imm2", "property": "relaxed structure and formation energy", "method": {"name": "r²SCAN", "program": "our DFT code", "known_error": "On oxides and halides in our tests, it missed measured formation enthalpies by 0.07 eV per atom and volumes by 1% on average. Its competing phases and elements may have used any of our builds. Put on one zero, their energies agreed within 0.13 meV per atom in nine of ten, but about one magnetic run in fifty ended in another state."}, "notes": ["A learned potential took the relaxation's first steps, and DFT finished it. No distortion of lower symmetry was looked for, except any that an order of spins or orbitals brings, so the crystal may be unstable against one.", "The values with spin–orbit coupling rest on a further run, with no atom moved. All the others leave it out. In our tests on six compounds, our DFT code and VASP differed by 0.01 eV per atom on average in the coupling's effect on the formation energy.", "The hull is built from a list of measured and predicted phases of these elements, in the same method. Most of those were relaxed by a learned potential and then loosely by DFT, which in a few left the potential's cell as it was.", "In our tests the cohesive energies of 22 transition metals missed by 0.4 eV per atom on average, and a compound carries its elements' errors in proportion.", "Without spin–orbit coupling, which lowers free atoms of Tl, Pb, Bi and Po, the cohesive energy is too high.", "A label such as O1 counts that element's sites, in the structure's order.", "The formation energy is relative to bcc Cs, hcp Tl, bcc Ta and O₂ molecules.", "Our list of phases has no other structure of this formula, so none was compared.", "In a wide-gap oxide of Ti, V, Nb, Ta, Mo or W, the gap in r²SCAN is typically 0 to 15% below the measured edge of absorption, by our tests."], "structure": {"cell": {"a": 6.281, "b": 8.751, "c": 6.941}, "sites": [["Cs", "2a", 0, 0, 0], ["Tl", "4d", 0, 0.2147, 0.5178], ["Ta", "2b", 0, 0.5, 0.9869], ["O", "4c", 0.2492, 0, 0.6317], ["O", "4d", 0, 0.3263, 0.8361]], "relaxed_in": "r²SCAN", "before_relaxation": {"source": "a calculated one from the Open Quantum Materials Database", "space_group": "Imm2", "cell": {"a": 6.279, "b": 8.627, "c": 6.759}, "sites": [["Cs", "2a", 0, 0, 0], ["Tl", "4d", 0, 0.219, 0.4943], ["Ta", "2b", 0, 0.5, 0.98], ["O", "4c", 0.2484, 0, 0.6298], ["O", "4d", 0, 0.3236, 0.8221]]}}, "values": {"formation_energy_eV_per_atom": -1.993, "energy_above_hull_meV_per_atom": 48, "cohesive_energy_eV_per_atom": 5.01, "band_gap_eV": 3.42, "gap_is_direct": true, "least_direct_gap_eV": 3.42, "density_g_per_cm3": 6.85, "volume_Å3_per_atom": 23.84, "magnetic_order": "none", "formation_energy_with_spin_orbit_eV_per_atom": -1.956, "band_gap_with_spin_orbit_eV": 3.33, "least_direct_gap_with_spin_orbit_eV": 3.33, "dimensions_of_bonding": 3, "is_polar": true, "nearest_neighbours_Å": {"Ta–O": 1.85, "Tl–O": 2.42, "Cs–O": 3.0}, "neighbours": {"Cs": "4 O (2 at 3.00 and 2 at 3.07 Å) [CsO₄, all to one side, with angles of 63, 72 and 137°]", "Tl": "3 O (1 at 2.42 and 2 at 2.57 Å) [distorted TlO₃ trigonal pyramid]", "Ta": "4 O (2 at 1.85 and 2 at 1.87 Å) [TaO₄ tetrahedron, angles 108 to 115°]", "O1": "1 Ta at 1.87 Å, 2 Tl at 2.57 Å and 1 Cs at 3.00 Å", "O2": "1 Ta at 1.85 Å, 1 Tl at 2.42 Å (Ta–O–Tl 148°) and 1 Cs at 3.07 Å"}, "shortest_distances_of_other_pairs_Å": {"Tl–Ta": 3.67, "Tl–Tl": 3.76, "Cs–Tl": 3.84}, "lowest_mixture_of_other_formulas": [{"formula": "Cs8Ta6O19", "space_group": "I4/m", "share_of_atoms": 0.516, "formation_energy_eV_per_atom": -2.771, "structure_is_from": "the Materials Project"}, {"formula": "Tl5TaO5", "space_group": "Cmc2_1", "share_of_atoms": 0.344, "formation_energy_eV_per_atom": -1.509, "structure_is_by_analogy": true}, {"formula": "Tl2O", "space_group": "R-3m", "share_of_atoms": 0.141, "formation_energy_eV_per_atom": -0.664, "structure_is_from": "the Materials Project"}], "energy_above_that_mixture_meV_per_atom": 48}, "notes_on_the_results": {"notes": ["Through its 3 O, Tl shares an edge with 1 Tl, and corners with 3 Ta. Through its 4 O, Ta shares corners with 6 Tl. That count leaves out Cs.", "No moments survive from a start with parallel spins.", "The band gap is direct, at the zone-boundary point k = (0, 1, 0). Here k is in the reciprocal axes of the conventional cell."]}, "run_times": {"relaxation_and_ground_state": ["The learned potential PET-MAD, first guess at the structure, which DFT may not use (8 atoms): 12 s on 4 vCPUs (Intel Xeon).", "Our DFT code, r²SCAN single point, 3 runs (8 atoms): from 6 s (45 k-points) to 15 s (192 k-points) on 4 vCPUs (Intel Xeon), summing to 36 s.", "Our DFT code, r²SCAN relaxation (8 atoms, 48 k-points, 6 steps): 19 s on 4 vCPUs (Intel Xeon).", "Our DFT code, r²SCAN single point with band energies, 2 runs (8 atoms, 48 k-points): 8 s (bands at 4 k-points) and 17 s (bands at 70 k-points) on 4 vCPUs (Intel Xeon).", "Our DFT code, r²SCAN+SOC single point with band energies (8 atoms, 45 k-points, bands at 8 k-points): 16 s on 4 vCPUs (Intel Xeon).", "Together these used 7.2 vCPU-minutes."]}}